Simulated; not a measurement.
{"fragment": "TaCp", "formula": "TaC5H5", "covered_by": "Si*, 18 in the cell, or 11.8 a nm²", "abbreviations": {"Cp": "cyclopentadienyl, C5H5"}, "face": "TaSi₂(10-12)", "about": "Part of a network of reactions for the thermal atomic layer deposition of TaSi2 on itself. The slab was cut from the crystal at rev-vdW-DF2's lattice (a = 4.800, c = 6.586 Å), and is 7.6 Å thick, with its lowest 52% of atoms held and Si outermost. In rev-vdW-DF2 it had the lowest surface energy of 24 endings of 6 low-index faces that aren't polar, each in its smallest cell, at chemical potentials midway between those of the film's equilibria with its two neighbouring solids. In rev-vdW-DF2's tests of this slab with Cl, CO and an adatom, a finer k-mesh than the energies' moved an energy of adsorption by up to 0.009 eV (0.6%), a wider cell (where the site was the same) by 0.01 eV (0.7%), and more held layers by 0.06 eV (3.8%), where the percentages are of those energies' mean size.", "method": "Plane-wave PAW DFT in our DFT code. rev-vdW-DF2 made the structures and vibrations, from starts that learned potentials proposed, and r²SCAN+rVV10, optB88-vdW and RPBE are single points on those structures. optB88-vdW is close kin to rev-vdW-DF2, so their agreement shows little. RPBE has no dispersion, so it binds large fragments too weakly, to the slab and to each other. A star marks what is adsorbed. Energies are electronic, with no zero-point energy unless they say so. PET-MAD ran with D3 dispersion. The slab is Ta27Si60, with its lowest 45 atoms held, in a cell of 1.53 nm² by 25 Å, with a dipole correction. Its k-mesh is 2×2 shifted for structures and 3×3 shifted for energies, which are extrapolated from a Gaussian smearing of 0.2 eV. Each energy had a search for lower electronic states. rev-vdW-DF2's also tested for a magnet, and the other methods have spin only where it found one. In a bond or a structure the slab's atoms are marked (s) and the layer's (l), and z is from the slab's highest atom under the layer alone. Atoms count as bonded within 1.22 times the sum of their covalent radii plus 0.1 Å, and hollows of different stacking aren't told apart. Wavenumbers are with the slab held still, so by the reduced mass the stretch of a bond to one of its atoms is too low, by up to about half where that atom is much the lighter. The layer is held still too, so the stretch of a heavy atom's bond to one of its light atoms can be several times too low. The layer serves as the surface. Its atoms stay near their places in the lowest arrangement found in which all touch the slab, and none of the slab's moves by over about 1.8 Å. Each energy is taken against that layer alone. Whatever the equation names is added to the whole layer. Whether such a layer would form, or last at a process's temperature, isn't tested here.", "the_layer_alone_in_rev-vdW-DF2": {"copies_by_their_bonds": {"Si to 1 Si and 1 Ta": 5, "Si to 3 Si and 1 Ta": 4, "Si to 2 Si and 2 Ta": 4, "Si to 1 Si": 2, "Si to 4 Si and 2 Ta": 1, "Si to 1 Si and 2 Ta": 1, "no bond to the slab": 1}, "contacts_of_bonding_length_between_copies": {"Si–Si": 20}, "it_rebuilds_the_face": "It moves atoms of the slab by up to about 1.6 Å."}, "known_errors": ["Against 9 binding energies of H, O and small molecules on Ru, Rh and Ir, derived from measurements, the mean absolute error was 0.33 eV (29% of the mean size) in rev-vdW-DF2, 0.49 (43%) in r²SCAN+rVV10, 0.33 (29%) in optB88-vdW and 0.29 (25%) in RPBE. In rev-vdW-DF2, all of them were too strong. RPBE's error is mostly that of NH₃ and two alkanes, which it binds too weakly or not at all. In rev-vdW-DF2, 7 differences between them of over 0.2 eV (0.61 on average) were 25% off, and 100% had the right sign. So rev-vdW-DF2 missed our pass mark (0.2 eV and 25%, with differences under 50% off and 85% right in sign). Trends between faces are barely tested. No measured case had a halogen, a precursor or a large ligand, or was on Mo or a compound.", "In all 26 whole reactions that were checked against tabulated enthalpies (of metal halides, carbonyls and RuO₄), all four methods put the way from the gaseous precursor to the film too far uphill, by a mean 1.6 to 1.9 eV a molecule (47% to 57% of the mean size). Their spread doesn't show this error, and how it's shared among the steps is unknown.", "That check is of clean faces. Among spectators only two values were checked, water's binding among O on Ru and CO's barrier to burning among O on Rh (with 0.44 of a layer, against the measured 0.5), and the mean absolute error was 0.18 eV (20% of the mean size) in rev-vdW-DF2, 0.33 (37%) in r²SCAN+rVV10, 0.18 (21%) in optB88-vdW and 0.27 (30%) in RPBE. These are too few for a pass.", "A lower arrangement may exist. A fragment that is no step's reactant has seldom had such a start.", "Of 161 random states and tops on covered faces, a search twice as long from another seed found one lower by over 0.1 eV for 29 (18%), by 1.12 eV at most, and only a higher one for 25. It found one for 1 of the 2 that had none.", "In 14 random cases with no spin in the narrower cells, VASP's r²SCAN+rVV10 gave the saddles' heights over their two ends within 0.008 eV of this program's on average (1.0% of their mean size), and 0.04 eV at worst."], "search": "The learned potential PET-MAD relaxed 112 starts, and then 96 changes to the lowest. Another learned potential relaxed the lowest again, with more starts. DFT relaxed 2 of the proposed structures.", "reaction": "Ta(solid) + 5 CH4(g) → Ta(Cp)* + 7.5 H2(g)", "its_energy_eV": {"covered": {"rev-vdW-DF2": 3.11, "r²SCAN+rVV10": 3.57, "optB88-vdW": 3.17, "RPBE": 4.52, "range": "1.41 eV, 39% of their mean size (0.46 eV without RPBE)", "signs": "agree"}, "clean": {"rev-vdW-DF2": 3.59, "r²SCAN+rVV10": 4.03, "optB88-vdW": 3.64, "RPBE": 4.71}}, "rise_from_the_clean_face_eV": {"rev-vdW-DF2": -0.48, "r²SCAN+rVV10": -0.46, "optB88-vdW": -0.47, "RPBE": -0.19, "range": "0.29 eV, 72% of their mean size (0.02 eV without RPBE)", "signs": "agree"}, "in_rev-vdW-DF2": {"bonded": "Ta to 7 Si and 1 Ta", "bonded_on_the_clean_face": "Ta to 5 Si and 2 Ta", "bonds_to_the_slab_Å": {"Ta1–Si(l)": [2.55, 2.6, 2.88, 2.89, 2.98], "Ta1–Si(s)": [2.67, 2.88], "Ta1–Ta(s)": [3.42]}, "own_bonds_Å": {"Ta1–C2": 2.42, "Ta1–C4": 2.43, "C2–C4": 1.43, "Ta1–C6": 2.43, "C4–C6": 1.42, "Ta1–C8": 2.42, "C6–C8": 1.42, "Ta1–C10": 2.42, "C2–C10": 1.42, "C8–C10": 1.43}, "bader_charge_e": 0.84, "bader_charges_e": {"Ta1": 1.2, "C2": -0.15, "C4": -0.14, "C6": -0.13, "C8": -0.14, "C10": -0.15}, "work_function_eV": {"the_layer_alone": 4.92, "with_it": 4.5}, "wavenumbers_cm-1": "64 86 87 120 134 144 300 308 319 590 592 814 815 823 825 831 897 901 994 1001 1048 1049 1112 1240 1353 1353 1411 1412 3125 3133 3141 3146 3152", "structure_Å": "Ta1 0.00 0.00 0.92; C2 0.85 0.38 3.16; H3 1.90 0.64 3.31; C4 0.31 -0.94 3.14; H5 0.87 -1.86 3.26; C6 -1.09 -0.83 2.93; H7 -1.80 -1.66 2.90; C8 -1.42 0.55 2.81; H9 -2.41 0.96 2.66; C10 -0.21 1.30 2.95; H11 -0.13 2.38 2.95; Ta(s) -0.67 -1.14 -2.23; Si(s) 0.31 1.22 -1.44; Si(s) 1.50 -1.63 -0.92; Si(l) -0.97 2.60 0.16; Si(l) 2.45 1.31 0.14; Si(l) 2.84 -0.90 0.91; Si(l) -0.91 -2.31 0.15; Si(l) -2.18 0.21 -0.40"}, "run_times": ["a search for a fragment's layers with the learned potential PET-MAD (120 atoms): 3,167 s on 16 vCPUs (AMD EPYC).", "anneals by molecular dynamics, and relaxations with a learned potential, and not DFT (105 atoms): 94 s on one shared H100.", "relaxations with a learned potential, and not DFT, 2 runs (105 to 116 atoms): 2 to 18 s each on one shared H100.", "rev-vdW-DF2 relaxation of a slab in our DFT code, 7 runs (105 to 116 atoms): 73 to 629 s each on 16 vCPUs (AMD EPYC, Intel Xeon).", "rev-vdW-DF2 single point on a slab in our DFT code, with a search for lower electronic states, 4 runs (105 to 116 atoms): 61 to 1,221 s each on 16 vCPUs (AMD EPYC, Intel Xeon).", "a search for a fragment's poses with the learned potential PET-MAD (116 atoms): 1,044 s on 16 vCPUs (Intel Xeon).", "r²SCAN+rVV10 single point on a slab in our DFT code, with a search for lower electronic states, 2 runs (105 to 116 atoms): 172 to 212 s each on 16 vCPUs (AMD EPYC).", "optB88-vdW single point on a slab in our DFT code, with a search for lower electronic states, 2 runs (105 to 116 atoms): 97 to 105 s each on 16 vCPUs (AMD EPYC, Intel Xeon).", "RPBE single point on a slab in our DFT code, with a search for lower electronic states, 2 runs (105 to 116 atoms): 51 to 99 s each on 16 vCPUs (AMD EPYC, Intel Xeon).", "rev-vdW-DF2 force constants of an adsorbate by finite differences in our DFT code, 2 runs (116 atoms): 623 to 877 s each on 16 vCPUs (AMD EPYC)."]}